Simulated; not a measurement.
{"material": "amorphous Sb₂₆Ge₁₂Te₆₂", "family": "selector and phase-change alloys", "design": {"base": "Te", "second": "Ge", "second_percent": 12, "third": "Sb", "third_percent": 26, "fourth": null, "fourth_percent": 0}, "nominal_atomic_percent": {"Ge": 12.0, "Sb": 26.0, "Te": 62.0}, "method": "One cell of this glass, which learned potentials quenched from the melt and DFT then relaxed. One cell's values scatter about the glass's. The melts were cooled under a load, which was chosen to bring six trial glasses near their measured densities. So fast a quench leaves more disorder than a real glass has, and the composition may really crystallise or unmix. VASP then calculated the cells in r²SCAN+rVV10 at one k-point, without spin. A cell counts as relaxed if no force is over 0.15 eV/Å. A learned potential proposes how the ions follow a strain or a field, and directions in which it slides are pinned. That can leave one cell's modulus a fifth too high. The moduli are Voigt's averages, an upper bound. Neighbours are counted within 0.4 Å of the sum of their covalent radii but not across four-membered rings, and their means are over the atoms. The mean bond length averages each kind of bond's median. The formation energy is from the elements' crystals and molecules, whose runs had their own cutoff and k-meshes, with no correction. The electrons' responses are plain r²SCAN's. The spectrum is of independent electrons on a finer mesh, with the empty bands raised by HSE06's shift. Tauc's line is fitted where α is 100,000 to 400,000 per cm. The index is at 1550 nm, from that spectrum alone. The index leaves out the defects' absorption, below the Tauc gap or under 0.25 eV in r²SCAN. A nearly gapless cell's index can be a fifth from the others'.", "check_against_measurements": {"summary": "Against measurements on chalcogenide films and glasses, this method's mean error, and its root-mean-square error in a change, were: density 3% low and 4% (32 cases, and 1 with no value); Young's modulus 14% low and 20% (32 cases); index 7% high and 11% (18 cases); dielectric constant κ 4% high and 24% (8 cases, and 2 with no value); Tauc gap 22% low and 29% (27 cases). Over amorphous materials of all sorts, they were 1% high and 2% for 50 bond lengths, and 1% high and 13% for 53 coordination numbers. Between like materials the Tauc gap did no better than predicting no change. There were too few cases to judge dielectric constant κ. No formation energy or thermal conductivity was compared.", "properties": {"density": {"bar": "met", "least_change_taken_as_resolved": "10%"}, "Young's modulus": {"bar": "missed, with an error in a change of 20%, against a bar of 13% and 44% for predicting no change", "least_change_taken_as_resolved": "22%"}, "refractive index": {"bar": "missed, with an error in a change of 11%, against a bar of 3.5% and 22% for predicting no change", "least_change_taken_as_resolved": "13%"}, "mean bond length": {"bar": "missed, with an error in a change of 2.7% among films, against a bar of 2% and 22% for predicting no change", "least_change_taken_as_resolved": "4%"}, "mean coordination number": {"bar": "missed, with an error in a change of 13% (15% among films), against a bar of 10% and 69% for predicting no change", "least_change_taken_as_resolved": "17%"}}, "failed": {"Tauc gap, between like materials": "an error in a change of 29%, against a bar of 9% and 24% for predicting no change"}}, "atoms_in_the_cell": {"Ge": 12, "Sb": 26, "Te": 62}, "density_g_per_cm3": 5.641, "youngs_modulus_gpa": 20.611, "mean_coordination": 2.72, "mean_bond_length_angstrom": 2.825, "formation_energy_ev_per_atom": 0.023, "refractive_index": 4.763, "tauc_gap_ev": 0.611, "bulk_modulus_gpa": 18.519, "shear_modulus_gpa": 7.84, "electronic_dielectric_constant": 17.112, "hse06_gap_between_levels_at_gamma_ev": 0.752, "failures": [], "structure_from_the_learned_potential": {"cubic_cell_side_angstrom": 14.969, "positions_angstrom": {"Ge": [[4.147, 5.63, 2.265], [5.559, 13.781, 6.098], [10.972, 0.794, 14.353], [9.645, 9.708, 9.626], [9.916, 8.147, 0.11], [11.977, 4.478, 5.974], [12.906, 12.384, 10.275], [7.846, 13.575, 0.2], [5.185, 1.089, 13.615], [6.7, 9.165, 2.962], [3.427, 8.41, 11.307], [5.197, 5.328, 5.723]], "Sb": [[14.234, 11.974, 6.437], [12.807, 7.913, 2.258], [13.589, 12.675, 2.09], [10.507, 2.841, 9.102], [14.063, 3.843, 3.047], [10.32, 7.716, 5.281], [6.143, 5.643, 9.45], [0.862, 9.272, 8.705], [3.981, 11.753, 10.001], [7.901, 3.105, 11.775], [9.649, 13.407, 7.826], [1.032, 5.434, 10.261], [5.293, 12.464, 3.784], [14.341, 2.372, 11.555], [9.514, 13.883, 2.243], [4.664, 1.799, 3.93], [10.863, 4.662, 0.231], [6.966, 7.843, 12.498], [0.703, 11.584, 13.357], [6.954, 9.941, 6.46], [2.996, 0.437, 10.714], [11.327, 14.27, 5.032], [2.227, 14.264, 1.278], [0.51, 5.32, 14.548], [0.436, 0.556, 4.919], [6.195, 1.977, 7.827]], "Te": [[3.905, 9.002, 8.728], [0.405, 6.332, 2.228], [9.899, 10.134, 7.048], [13.539, 7.957, 5.064], [8.246, 6.151, 0.332], [1.537, 13.106, 3.755], [4.567, 10.31, 12.575], [4.495, 9.888, 4.551], [3.038, 4.17, 0.368], [0.178, 6.679, 7.882], [2.586, 1.514, 13.304], [10.676, 3.17, 12.846], [13.075, 0.713, 3.272], [11.288, 12.678, 0.409], [6.687, 12.626, 8.17], [1.564, 2.211, 2.862], [13.064, 10.898, 12.547], [1.378, 12.822, 10.813], [13.745, 3.157, 0.005], [5.14, 3.097, 10.276], [5.074, 7.784, 1.034], [8.829, 14.686, 13.067], [12.127, 7.011, 14.158], [7.38, 7.359, 4.973], [3.305, 14.807, 7.106], [13.064, 10.323, 8.483], [2.45, 9.218, 1.294], [9.286, 9.938, 13.23], [9.788, 1.657, 1.698], [11.053, 6.242, 7.657], [2.598, 12.102, 7.28], [12.632, 14.406, 7.531], [3.748, 2.999, 6.349], [14.836, 14.036, 14.653], [14.505, 3.853, 5.931], [12.161, 0.9, 10.511], [3.039, 6.371, 4.45], [0.773, 9.632, 5.451], [10.104, 12.245, 10.427], [4.482, 6.213, 12.121], [8.655, 0.713, 9.355], [7.994, 11.714, 4.44], [12.114, 11.537, 4.512], [0.964, 2.659, 9.22], [5.58, 14.414, 11.611], [14.445, 10.069, 1.114], [3.729, 6.045, 7.97], [0.843, 8.525, 11.609], [7.244, 11.039, 14.94], [10.196, 9.381, 2.354], [7.122, 9.097, 9.85], [6.15, 4.011, 2.933], [7.156, 0.668, 5.044], [13.36, 4.987, 11.212], [10.569, 2.317, 6.31], [5.555, 14.712, 0.881], [7.756, 4.29, 7.408], [3.638, 11.762, 0.737], [11.202, 8.294, 11.02], [6.509, 3.305, 14.162], [11.214, 5.32, 3.589], [8.715, 5.808, 11.28]]}}, "structure_relaxed_by_dft": {"cubic_cell_side_angstrom": 15.208, "positions_angstrom": {"Ge": [[4.402, 5.686, 2.37], [5.62, 13.912, 6.078], [11.252, 0.676, 14.551], [9.604, 9.93, 9.943], [10.254, 8.228, 0.216], [12.13, 4.555, 5.993], [13.081, 12.675, 10.288], [7.969, 13.74, 0.101], [5.335, 1.005, 13.622], [6.811, 9.13, 2.76], [3.379, 8.447, 11.507], [5.317, 5.409, 5.935]], "Sb": [[14.372, 12.314, 6.536], [13.203, 8.011, 2.408], [13.85, 12.936, 2.1], [10.396, 2.845, 9.02], [14.407, 3.95, 3.049], [10.427, 7.784, 5.304], [6.142, 5.624, 9.719], [0.746, 9.361, 8.796], [3.905, 11.95, 10.429], [8.262, 3.303, 11.936], [9.544, 13.567, 7.926], [1.023, 5.504, 10.462], [5.543, 12.575, 3.713], [14.406, 2.18, 11.601], [9.61, 14.067, 2.212], [4.917, 1.848, 3.965], [11.168, 4.746, 0.277], [7.242, 7.84, 12.916], [0.704, 12.113, 13.475], [7.024, 9.941, 6.463], [3.082, 0.679, 10.661], [11.427, 14.58, 5.063], [2.268, 14.674, 1.463], [0.823, 5.323, 14.844], [0.322, 0.651, 5.092], [6.222, 1.969, 7.912]], "Te": [[3.846, 9.341, 9.013], [0.597, 6.387, 2.287], [9.836, 10.12, 7.323], [13.876, 8.138, 5.242], [8.614, 6.204, 0.416], [1.472, 13.48, 3.886], [4.048, 10.449, 12.944], [4.588, 9.981, 4.25], [3.22, 4.035, 0.646], [0.211, 6.706, 8.009], [2.763, 1.547, 13.368], [10.894, 3.183, 13.162], [13.268, 0.704, 3.332], [11.498, 12.92, 0.437], [6.722, 12.695, 8.187], [1.576, 2.314, 3.113], [13.346, 11.244, 12.603], [1.314, 13.244, 10.893], [14.226, 3.242, 0.033], [5.226, 2.968, 10.407], [5.347, 7.64, 0.977], [9.079, 14.853, 13.251], [12.49, 7.097, 14.508], [7.537, 7.407, 4.927], [3.399, 15.009, 7.089], [13.198, 10.603, 8.481], [1.974, 10.109, 2.039], [9.432, 9.996, 13.602], [10.011, 1.576, 1.635], [11.155, 6.258, 7.69], [2.778, 12.311, 7.505], [12.722, 14.684, 7.56], [3.863, 3.036, 6.327], [15.139, 14.489, 14.99], [14.633, 3.918, 6.013], [12.072, 0.952, 10.609], [3.315, 6.613, 4.537], [0.834, 9.85, 5.755], [10.254, 12.476, 10.5], [4.588, 6.308, 12.347], [8.642, 0.664, 9.434], [8.136, 11.731, 4.532], [12.325, 11.849, 4.563], [0.897, 2.313, 9.381], [5.731, 14.564, 11.655], [14.6, 10.298, 0.85], [3.91, 6.234, 8.155], [0.781, 8.154, 11.757], [7.282, 11.203, 15.175], [10.528, 9.46, 2.475], [7.095, 9.569, 10.518], [6.412, 4.103, 3.073], [7.248, 0.585, 5.06], [13.637, 4.893, 11.404], [10.643, 2.407, 6.179], [5.678, 14.918, 0.699], [7.811, 4.304, 7.587], [3.439, 12.132, 0.775], [11.283, 8.6, 11.322], [6.597, 3.309, 14.149], [11.472, 5.572, 3.611], [9.067, 6.104, 11.545]]}}, "run_times": ["melt and quench on a learned NEP in LAMMPS, and an anneal on PET-MAD-S 1.6, 6 runs (100 atoms): 1,099 to 1,368 s each on 4 vCPUs (AMD EPYC).", "r²SCAN+rVV10 relaxation in VASP, 6 runs (100 atoms): 1,029 to 1,768 s each on 16 vCPUs (AMD EPYC, Intel Xeon).", "r²SCAN response to a field in VASP, 3 runs (100 atoms): 4,067 to 8,799 s each on 16 vCPUs (AMD EPYC).", "r²SCAN+rVV10 force constants in VASP, 2 runs (100 atoms): 851 to 1,010 s each on 16 vCPUs (AMD EPYC).", "r²SCAN+rVV10 elastic constants in VASP, 6 runs (100 atoms): 1,202 to 1,954 s each on 16 vCPUs (AMD EPYC, Intel Xeon).", "HSE06 levels in VASP, 4 runs (100 atoms): 164 to 318 s each on 16 vCPUs (AMD EPYC, Intel Xeon).", "r²SCAN optical spectrum in VASP, 4 runs (100 atoms): 520 to 906 s each on 16 vCPUs (AMD EPYC).", "r²SCAN response to a field in VASP, with no result: 121 s on 16 vCPUs (AMD EPYC)."]}